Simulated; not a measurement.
{"material": "amorphous Si₅₃Mg₃₀Al₁₇ oxide", "nominal_atomic_percent": {"Al": 6.5, "Mg": 11.47, "O": 61.76, "Si": 20.27}, "how_its_cells_were_made": "The learned potential PET-MAD-S 1.6 cooled 6 melts of about 99 atoms (starting temperature 3700 to 4200 K) at 82 to 93 K/ps, with its pressure corrected to DFT's, to 45% of their starting temperature, and then to 300 K in a few ps. VASP, in r²SCAN+rVV10 without spin, then relaxed each glass's atoms and volume at 0 K. Springs kept the hot anions from pairing. So fast a quench leaves more disorder than a real glass has, and the composition may really crystallise or unmix.", "cell": "Number 6 of 6. One cell's values scatter about the glass's.", "atoms_in_the_cell": {"Al": 6, "Mg": 11, "O": 60, "Si": 20}, "structure": {"method": "A learned potential's quench, last relaxed in r²SCAN+rVV10 by our DFT code.", "cubic_cell_side_angstrom": 10.647, "positions_angstrom": {"Al": [[5.47, 9.55, 1.61], [7.66, 5.13, 9.88], [3.18, 0.74, 1.6], [2.9, 6.33, 3.48], [5.1, 3.15, 7.67], [9.38, 5.37, 6.94]], "Mg": [[9.38, 3.02, 8.41], [6.46, 9.02, 6.0], [6.45, 5.81, 6.59], [3.07, 3.76, 1.56], [0.27, 0.13, 1.05], [9.11, 3.1, 0.93], [1.56, 6.71, 0.89], [9.21, 9.77, 4.47], [9.2, 10.18, 7.95], [5.67, 4.68, 3.8], [3.29, 5.11, 9.43]], "O": [[10.4, 2.94, 10.06], [10.13, 9.91, 6.21], [8.6, 1.3, 8.49], [1.97, 5.0, 2.65], [1.79, 0.36, 6.78], [6.78, 6.61, 9.7], [3.57, 10.56, 8.63], [7.06, 3.51, 4.37], [1.94, 10.2, 2.16], [3.84, 2.1, 7.21], [2.14, 3.96, 10.5], [1.33, 8.61, 7.52], [3.32, 0.92, 4.83], [10.14, 3.73, 6.68], [1.73, 2.03, 8.65], [4.63, 2.73, 0.93], [2.07, 7.69, 2.72], [5.37, 7.83, 1.48], [10.58, 6.2, 2.13], [5.83, 1.2, 4.59], [2.85, 2.19, 2.69], [3.19, 6.2, 5.16], [1.65, 9.2, 4.83], [4.77, 4.71, 6.78], [8.5, 8.45, 8.94], [7.22, 3.42, 10.35], [7.85, 8.41, 4.71], [5.94, 0.99, 9.13], [5.79, 5.11, 0.81], [2.05, 4.32, 6.58], [0.39, 7.37, 9.79], [8.13, 6.42, 2.94], [8.26, 0.79, 3.79], [10.42, 9.3, 2.99], [6.17, 6.32, 4.7], [5.81, 9.06, 9.39], [4.85, 9.41, 5.15], [4.38, 5.73, 2.72], [10.3, 9.87, 10.02], [0.32, 5.01, 4.6], [10.6, 6.44, 7.39], [6.54, 7.59, 7.32], [8.36, 4.83, 8.28], [6.66, 2.56, 7.25], [1.29, 2.58, 4.86], [7.0, 2.03, 2.22], [3.74, 3.66, 4.66], [10.25, 3.57, 2.41], [7.13, 10.04, 1.68], [2.46, 6.4, 8.41], [3.44, 6.28, 0.4], [4.49, 10.52, 2.76], [8.75, 5.26, 0.6], [8.38, 5.97, 5.68], [9.25, 1.09, 1.27], [4.93, 3.94, 9.26], [9.07, 7.86, 0.81], [4.43, 10.46, 0.4], [7.24, 10.43, 7.09], [1.79, 1.4, 0.49]], "Si": [[1.33, 2.6, 10.12], [4.81, 6.36, 1.26], [1.08, 9.65, 6.3], [7.68, 6.83, 4.47], [4.64, 0.1, 4.39], [3.42, 4.8, 5.87], [9.04, 6.46, 1.62], [0.76, 3.87, 5.7], [2.76, 1.09, 7.82], [6.87, 7.94, 8.84], [5.64, 3.6, 0.08], [7.03, 2.01, 3.89], [1.11, 7.16, 8.2], [7.09, 1.15, 7.93], [0.36, 4.81, 2.97], [7.96, 0.69, 2.08], [1.35, 9.11, 3.23], [4.92, 10.42, 9.49], [2.79, 2.32, 4.29], [9.73, 8.4, 10.08]]}}, "density": {"method": "The volume that VASP's r²SCAN+rVV10 gave after the learned potential's quench.", "known_error": "It was 4% from the measured density (root mean square) in 45 oxide glasses and dense films.", "g_per_cm3": 2.68}, "thermal_conductivity": {"method": "Calculated by the harmonic theory of Allen and Feldman, in r²SCAN+rVV10 without spin, by our plane-wave PAW DFT code. That relaxed the cell's atoms again at its volume, to 0.003 eV/Å, and found its force constants by perturbation theory, at 500 eV and Γ. They were interpolated to 4×4×4 wavevectors, with the long-ranged forces of the Born charges. A mode's diffusivity sums its couplings to the others by the heat flux, and we gave that sum's delta function a Gaussian's standard deviation of 1.5 meV, which is four spacings of the lower half of the modes. The modes have Bose–Einstein statistics, and the structure is frozen at every temperature. Anharmonicity, the long free paths of sound waves, any electrons' heat and a film's interfaces are left out.", "known_error": "It usually reads low, and it failed its check on films. For about 55 bulk oxide glasses at room temperature, it gave a median 0.8 of the measured value, and 0.65 to 1.1 for eight in ten. About a quarter of those were measured as diffusivities, which we multiplied by our own heat capacities. For 19 oxide and nitride films the median was 0.8 too, but that range was 0.5 to 1.6, and it predicted the changes between one laboratory's films no better than assuming none. In–Zn and In–Ga–Zn oxides read 0.45 to 0.75, and no oxide of Hf or Zr could be checked. Other temperatures are nearly unchecked, and the cold values can be much lower still, as Si₃N₄'s was at 100 K.", "at_300_k_w_per_m_k": 1.04, "along_x_y_and_z_at_300_k_w_per_m_k": [1.02, 0.967, 1.15], "by_temperature_w_per_m_k": {"100 K": 0.509, "150 K": 0.72, "200 K": 0.866, "250 K": 0.968, "300 K": 1.04, "400 K": 1.14, "500 K": 1.2, "600 K": 1.24}}, "dielectric_response": {"method": "Perturbation theory in r²SCAN+rVV10 by our DFT code, on a shifted 2×2×2 mesh, with the ions' part from the harmonic modes at Γ. One soft mode can dominate that part in a cell.", "known_error": "These weren't themselves checked against measurements. In 356 oxide cells both constants were a median 2% above those of a method in VASP, whose static constant erred by about 25% against measured oxides. That one was 1.6 to 1.8 times too high for five of nine films with much La or Zr, and only 0.4 to 0.6 of the four highest measured constants, those of Nb₂O₅, SrTa₂O₆, LaLuO₃ and a bismuth borate.", "electronic_dielectric_constant": 2.49, "static_dielectric_constant": 6.76, "mean_born_charges_e": {"Al": 2.76, "Mg": 2.03, "O": -1.68, "Si": 3.09}}, "run_times": ["r²SCAN+rVV10 relaxation, perturbation theory with a field and Allen–Feldman sums in our DFT code (97 atoms): 403 s on 16 vCPUs (AMD EPYC)."]}